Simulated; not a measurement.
{"formula": "LaYPdSe3", "space_group": "P2_1/m", "property": "electronic permittivity and Born charges", "method": {"name": "HSE06 perturbation theory, with the ions held, on the structure from r²SCAN", "program": "dft", "known_error": "In our tests of HSE06 on 19 crystals without moments, the electronic permittivity was typically 2% from the measured one, and at worst 35% too low."}, "notes": ["The structure's stability wasn't tested in HSE06."], "caution": "Some of these results are doubtful; see the notes after them.", "structure": {"cell": {"a": 8.107, "b": 4.063, "c": 9.229, "beta": 103.53}, "sites": [["La", "2e", 0.1932, 0.25, 0.2681], ["Y", "2e", 0.6827, 0.25, 0.1774], ["Pd", "2e", 0.0927, 0.25, 0.5966], ["Se", "2e", 0.0848, 0.25, 0.8708], ["Se", "2e", 0.5783, 0.25, 0.8491], ["Se", "2e", 0.7339, 0.25, 0.4862]], "relaxed_in": "r²SCAN", "starting_structure": "a calculated one from the Alexandria database"}, "values": {"electronic_permittivity": null, "refractive_index": null, "principal_refractive_indices": null, "birefringence": null, "reflectance_below_the_gap": null, "electronic_polarisability_Å3_per_formula_unit": null, "electronic_permittivity_tensor": null, "born_charges_e": null}, "ground_state": {"method": "r²SCAN", "program": "dft", "energy_above_hull_meV_per_atom": 29, "magnetic_order": "none"}, "notes_on_the_results": {"notes": ["The numbers that follow are only as calculated, and are too unsure to count as results. The response to a field didn't converge with the k-points of our usual mesh, and no finer one was run.", "Electronic permittivity ε∞, with the ions held: 8.84 along b, and from 8.11 to 8.31 in the plane of a and c, with a mean of 8.42. Well below the gap and above the vibrations, the mean gives a refractive index of 2.902, and the birefringence is 0.126.", "Born charges in e, as means over directions: La +4.47 (principal values +3.56, +4.91 and +4.93), Y +3.73 (principal values +2.68, +4.09 and +4.43), Pd −0.76 (principal values −1.09, −0.77 and −0.41), Se1 −2.36 (principal values −2.87, −2.43 and −1.77), Se2 −2.79 (principal values −3.20, −2.94 and −2.22), Se3 −2.30 (principal values −2.96, −2.44 and −1.50).", "Where the gap without exact exchange is narrow or closed, as it is here, HSE06's electronic permittivity can be far off.", "The remaining notes are on the crystal's structure and ground state.", "In r²SCAN, a gap as narrow as this crystal's is often half the real one, or less."]}, "run_times": {"this_property": ["HSE06 single point (12 atoms, 30 k-points): 17 s on 16 vCPUs (AMD EPYC).", "HSE06 DFPT permittivity and Born charges with their ground state (12 atoms, 30 k-points): 24 min on 32 vCPUs (Intel Xeon).", "Together these used 13 vCPU-hours."]}}